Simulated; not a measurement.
{"formula": "Ca3ZrSi2O9", "space_group": "P2_1/c", "property": "point defect", "of": {"defect": "P on Si's site", "site": ["Si", "4e", 0.4017, 0.1352, 0.809]}, "method": {"name": "r²SCAN supercell at one k-point, searched from several starting structures in PBEsol, corrected for its size, and set against HSE06's band edges", "program": "VASP 6.6.1, with our DFT code for the band edges and the permittivity, and pydefect 0.10.1 for the correction"}, "notes": ["The remaining notes are on the crystal's structure and ground state.", "The gap in r²SCAN is typically 20 to 30% too narrow, by our tests."], "caution": "Some of these results are doubtful; see the notes after them.", "structure": {"cell": {"a": 7.374, "b": 10.181, "c": 10.425, "beta": 91.09}, "sites": [["Ca", "4e", 0.1183, 0.1721, 0.0883], ["Ca", "4e", 0.3646, 0.0788, 0.3871], ["Ca", "4e", 0.3732, 0.6955, 0.4003], ["Zr", "4e", 0.1228, 0.5643, 0.1149], ["Si", "4e", 0.1674, 0.6234, 0.6833], ["Si", "4e", 0.4017, 0.1352, 0.809], ["O", "4e", 0.0856, 0.0047, 0.2532], ["O", "4e", 0.095, 0.111, 0.511], ["O", "4e", 0.1063, 0.7363, 0.2436], ["O", "4e", 0.1418, 0.6191, 0.5308], ["O", "4e", 0.3061, 0.5002, 0.2631], ["O", "4e", 0.3425, 0.6083, 0.0154], ["O", "4e", 0.3557, 0.235, 0.2246], ["O", "4e", 0.3792, 0.1679, 0.9585], ["O", "4e", 0.3834, 0.6063, 0.7265]], "relaxed_in": "r²SCAN", "starting_structure": "a measured one from the Crystallography Open Database"}, "values": {"host_band_gap_eV": 6.33, "stable_charges": [1, 0, -1], "further_charges_may_be_stable": true, "transition_levels": [{"charges": "+1/0", "above_valence_band_eV": 4.9, "below_conduction_band_eV": 1.44, "kind": "electron localised at the defect"}, {"charges": "0/-1", "above_valence_band_eV": 4.93, "below_conduction_band_eV": 1.41}], "formation_energy_with_fermi_level_at_valence_band_top_eV": {"+1": -3.33, "0": 1.57, "-1": 6.5}, "formation_energy_with_fermi_level_in_mid_gap_eV": -0.16, "growth_for_these_energies": {"favours_the_defect": "most", "chemical_potentials_from_elements_at_0_K_eV": {"P": -0.03, "Si": -1.44}, "in_equilibrium_with": ["solid ZrO₂ from the Materials Project", "solid ZrP₂ from the Materials Project", "solid Ca₅SiO₄(PO₄)₂ from the Materials Project"]}, "unpaired_electrons": {"+1": 0, "0": 1, "-1": 0}, "capture_of_a_carrier": {"charge_before": 0, "captures": "hole", "zero_phonon_line_eV": 4.9, "relaxation_energy_eV": 1.19, "mean_phonon_energy_meV": 72, "huang_rhys_factor": 16.5, "classical_barrier_to_nonradiative_capture_eV": 2.9, "emission_peak_if_radiative_eV": 3.71, "emission_width_at_300_K_eV": 0.73}}, "ground_state": {"method": "r²SCAN", "program": "our DFT code", "energy_above_hull_meV_per_atom": 0, "magnetic_order": "none"}, "notes_on_the_results": {"notes": ["Charges from +1 to −3 were calculated, in a supercell of 120 atoms whose images lie 12.6 Å apart. There, at one mean-value k-point, away from Γ, VASP relaxed 21 defect structures with PBEsol, and then, with r²SCAN, the best at each charge that the defect held. A relaxation stops, often at its first step in the second functional, once it is predicted to gain under 4 meV more in the first or 8 meV in the second, and that gain is counted. One that runs out of steps may have up to 50 meV left. The size correction (after Kumagai and Oba) uses a static permittivity of 10.1 to 12.6 by axis. Of two sites it is on the one that is lowest at a charge of +1, by 0.12 eV in PBEsol. Its other charges were started only there, and on another site its levels may differ.", "Aligned by the mean electrostatic potential, HSE06's valence-band top lies 0.77 eV below r²SCAN's, and its conduction-band bottom 0.36 eV above r²SCAN's, whose gap is 5.21 eV with the supercell's settings. Unless it is said below, a deep level stays put while those edges move, so its depth changes by that edge's shift.", "At the level (+1/0) the electron is localised on a single Zr (one with 6 O neighbours). Its energy is taken from the orbital that it fills, in the distorted cell with that orbital empty, since r²SCAN would spread it out, and moves with the conduction-band bottom from r²SCAN to HSE06.", "At a charge of +1, it has 4 O at 1.52 to 1.58 Å, where Si had 4 O at 1.61 to 1.66 Å. At a charge of −1, it has 3 O at 1.58 to 1.62 Å, where Si had 4 O at 1.61 to 1.66 Å (of which 1 O is now 2.96 Å away), and lies 1.1 Å off the site. At a charge of −2, with one unpaired electron and 79% of the atoms' spin on one Zr, it has 3 O at 1.62 Å, where Si had 4 O at 1.61 to 1.66 Å (of which 1 O is now 2.96 Å away), and lies 1.0 Å off the site. At a charge of 0 the defect has the localised electron. 80% of its orbital is on one Zr. The Zr's 6 bonds to O, of 1.99 to 2.26 Å, lengthen by between 0.03 and 0.16 Å.", "At a charge of 0 the defect can capture a hole from the valence-band top, which frees 4.90 eV. The atoms then move, by 1.9 amu^½ Å in mass-weighted distance, and give 1.19 eV to phonons, so the emission peaks at 3.71 eV. Of that relaxation, 0.38 eV is the correction for the cell's size, mostly for the ions' polarisation beyond it. The motion and its forces are only those within the cell. By the forces that set off that motion, the phonons' mean energy is 72 meV, and so the Huang–Rhys factor is 16. That makes the band 0.69 eV wide at half its height in the cold, and 0.73 eV at 300 K. The two states' parabolas cross 2.9 eV up, which is the classical barrier to capture without light. Any error in HSE06's gap passes into these energies. Stiff modes rule the phonons' mean energy, so the Huang–Rhys factor is a lower bound. The hole is taken from its band's edge, though by this method it first traps itself in this crystal, by 0.93 eV, which would lower the zero-phonon line by as much. In our tests in GaN, this method's emission peaks were 0.15 to 0.9 eV too low.", "At a charge of −2 the last electron lies on the host, is repelled by the defect, and is bound by less than the conduction-band bottom moves from r²SCAN to HSE06, so that charge isn't counted. By this method an electron also traps itself in the perfect crystal, by 1.03 eV, so no more than the rest of its depth binds it to the defect. Whether a charge more negative than −1 is stable isn't known, since that turns on an energy that this method can't give.", "These numbers aren't settled, and are only for information. With the Fermi level at the valence-band top, the formation energy came out at 12.52 eV at a charge of −2. Counted from the valence-band top, the runs put the level (−1/−2) at 6.03 eV.", "O₂ is taken as no richer than at 1000 K and 1 bar, and all else is at 0 K. With the Fermi level less than 3.33 eV above the valence-band top its energy is below zero, so it would form until it had pushed the Fermi level back.", "The charge 0 is stable by only 0.02 eV, which is within this method's error, so it may not be stable at all. Only the nearest neighbours are listed, so longer bonds may be left out. HSE06 often makes so wide a gap too narrow, by a few tenths of an eV or, in the widest, by over 2 eV, so levels may lie further from one edge or both than is given, and one just inside the true gap may be missed. The edges' error also passes into the formation energies of charged states, and of those with a shallow or localised carrier."], "on_the_method": {"known_error": "Twenty donors' levels were 0.15 eV from measured ones on average, but the seven deeper than 0.1 eV were 0.4 off and the worst 1.4; formation energies were 0.5 eV off for Schottky and Frenkel pairs, nearly all in halides, and a like calculation of neutral oxygen vacancies was 0.8 eV off."}}, "run_times": {"this_property": ["Our DFT code, r²SCAN single point (60 atoms, 12 k-points): 11 s on 16 vCPUs (AMD EPYC).", "Our DFT code, HSE06 single point with band energies (60 atoms, 12 k-points, bands at 4 k-points): 5.7 min on 32 vCPUs (AMD EPYC).", "Our DFT code, r²SCAN single point with band energies (60 atoms, 36 k-points, bands at 4 k-points): 20 s on 16 vCPUs (AMD EPYC).", "Our DFT code, r²SCAN DFPT Γ-point phonons, permittivity and Born charges with their ground state (60 atoms, 12 k-points, further k-points of its own for the field's response): 5.7 min on 16 vCPUs (AMD EPYC).", "pydefect, finite-size charge corrections, 28 runs: 2 to 5 s each on 4 vCPUs, summing to 90 s.", "Its runs, timed or not, include those on the perfect crystal, and any on an element, but not those behind its hull of competing phases."]}}